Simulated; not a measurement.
{"formula": "KGd(SO4)2·H2O", "space_group": "P2_1/c", "property": "refractive index and optical absorption", "method": {"name": "r²SCAN by independent particles, moved to HSE06's gap, without excitons, local fields, phonons or spin–orbit coupling", "program": "dft", "known_error": "We have no test on magnets, and in our tests on 54 other crystals with direct gaps over 1.2 eV, it missed the refractive index measured below the gap by 3% on average."}, "notes": ["In a magnet one shift for all transitions is crude, and those within an ion's own shell, which colour many such crystals, are missing. r²SCAN misplaces the f levels of Gd, so the transitions from or to them are unreliable.", "The onsets share the error of HSE06's gap. In our tests on 19 crystals other than halides to which it gave over 6 eV, HSE06 missed the measured gap, mostly an edge of absorption, by 0.65 eV on average, and was usually too narrow.", "Coordinates of k are in the reciprocal axes of the conventional cell.", "The remaining notes are on the crystal's structure and ground state.", "The gap in r²SCAN is typically 20 to 30% too narrow, by our tests.", "r²SCAN can choose the wrong magnetic order, or give one to a crystal that really has none."], "caution": "The crystal's structure or ground state is in some doubt; see the notes after the results.", "values": {"refractive_index_at_long_wavelengths": 1.56, "electronic_permittivity": 2.43, "refractive_index_at_589_nm": 1.57, "refractive_index_at_589_nm_by_polarisation": {"along b": 1.56, "nearly perpendicular to the bc plane": 1.57, "at 10° from c": 1.58}, "birefringence_at_long_wavelengths": 0.019, "birefringence_at_589_nm": 0.02, "abbe_number": 96, "onset_of_direct_absorption_at_1_per_μm_eV": 7.47, "onset_above_band_gap_eV": 0.02, "onset_of_direct_absorption_at_10_per_μm_eV": 9.82, "direct_absorption_at_589_nm_per_μm": 0, "efficiency_of_an_ideal_solar_cell_0.5_μm_thick_by_direct_absorption_percent": 0.0}, "measured": ["Measured: refractive index 1.554 (single crystal, at 488 nm, least principal value, 298 K).", "Measured: refractive index 1.602 (single crystal, at 488 nm, greatest principal value, 298 K).", "Measured: refractive index 1.576 (single crystal, at 591 nm, middle principal value, 298 K).", "Measured: refractive index 1.58 (single crystal, at 488 nm, middle principal value, 298 K)."], "structure": {"cell": {"a": 10.18, "b": 8.283, "c": 10.354, "beta": 118.96}, "sites": [["K", "4e", 0.2075, 0.1702, 0.1853], ["Gd", "4e", 0.2546, 0.6421, 0.0407], ["H", "4e", 0.3201, 0.5136, 0.4783], ["H", "4e", 0.4381, 0.5502, 0.6381], ["S", "4e", 0.051, 0.635, 0.1835], ["S", "4e", 0.4932, 0.206, 0.5959], ["O", "4e", 0.0596, 0.7407, 0.5838], ["O", "4e", 0.0827, 0.7067, 0.3257], ["O", "4e", 0.102, 0.0657, 0.3839], ["O", "4e", 0.1626, 0.5099, 0.2014], ["O", "4e", 0.3356, 0.5762, 0.564], ["O", "4e", 0.3774, 0.6173, 0.8995], ["O", "4e", 0.4006, 0.0938, 0.6298], ["O", "4e", 0.4043, 0.2143, 0.9542], ["O", "4e", 0.4466, 0.6727, 0.283]], "relaxed_in": "r²SCAN", "starting_structure": "a calculated one from the Materials Project"}, "ground_state": {"method": "r²SCAN", "program": "dft", "energy_above_hull_meV_per_atom": 0, "magnetic_order": "ferromagnetic", "kind_of_order_is_decided_in_this_method": false}, "notes_on_the_results": {"notes": ["Every transition is moved up by 2.76 eV, which makes the least direct gap 7.46 eV, as in HSE06. That is also its band gap, to within 0.02 eV.", "The transition across r²SCAN's least direct gap, at a point near k = (0.5, 0.27, 0), is weak: its Kane energy 2|p|²/m is 0.08 eV, as a mean over polarisations. Several states lie at each end, and the Kane energy is summed over those at one end. The first transition at that point whose mean Kane energy is 1 eV or more lies 2.67 eV higher.", "The polarisations' onsets lie close together: their spread, from where one reaches 1 per μm to where all do, is 0.04 eV.", "Up to 14 eV, the mean ε₂, smoothed by 0.1 eV, has peaks of 0.27 at 7.8 eV and 3.5 at 13.2 eV.", "The remaining notes are on the crystal's structure and ground state.", "The magnetic order is undecided, since the lowest states are too close to rank with confidence."]}, "run_times": {"this_property": ["HSE06 single point with band energies (60 atoms, 8 k-points, bands at 7 k-points, spin-polarised): 85 s on 32 vCPUs (AMD EPYC).", "r²SCAN single point with independent-particle optics (60 atoms, 60 k-points, 30-point k-mesh for the optics, 420 bands, k·p interpolation between the k-points, spin-polarised): 3.0 min on 16 vCPUs (AMD EPYC).", "r²SCAN single point with independent-particle optics (60 atoms, 60 k-points, 1 k-point for the optics, 156 empty bands, spin-polarised): 3.9 min on 16 vCPUs (AMD EPYC).", "Together these used 2.6 vCPU-hours."]}}